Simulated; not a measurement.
{"formula": "Na2SnTeO6", "space_group": "P-31c", "property": "effective masses", "method": {"name": "r²SCAN without spin–orbit coupling or phonons, as the bare bands' conductivity masses, averaged over each edge's carriers at 300 K", "program": "The DFT code and BoltzTraP2 26.3.1", "known_error": "We have no test on bands as narrow as its holes', whose masses depend strongly on the functional, and whose real carriers often hop as small polarons, while in our tests the electrons' masses of 12 semiconductors were 8% off HSE06's."}, "notes": ["A carrier's mass is the harmonic mean over directions.", "The distance to the next band is the least at one k-point, among the states within 0.1 eV of the edge.", "Coordinates of k are in the reciprocal axes of the conventional cell.", "The remaining notes are on the crystal's structure and ground state.", "The gap in r²SCAN is typically 20 to 30% too narrow, by our tests."], "caution": "Some of these results are doubtful; see the notes after them.", "structure": {"cell": {"a": 5.331, "c": 10.733}, "sites": [["Na", "4f", "1/3", "2/3", 0.5468], ["Sn", "2c", "1/3", "2/3", 0.25], ["Te", "2a", 0, 0, 0.25], ["O", "12i", 0.0396, 0.3171, 0.1459]], "relaxed_in": "r²SCAN", "starting_structure": "a calculated one from the Materials Cloud three-dimensional crystals database, as copied in the data set Massive Atomic Diversity"}, "values": {"electron_mass_mₑ": 0.44, "electron_masses_by_direction_mₑ": {"in the ab plane": 0.39, "along c": 0.56}, "electron_density_of_states_mass_mₑ": 0.43, "effective_density_of_conduction_states_at_300_K_per_cm3": 7.2e+18, "conduction_bottom_at": "Γ", "distance_to_the_next_conduction_band_eV": 0.76, "hole_mass_mₑ": 13, "hole_masses_by_direction_mₑ": {"in the ab plane": 9.5, "along c": 47}, "hole_density_of_states_mass_mₑ": 23, "effective_density_of_valence_states_at_300_K_per_cm3": 2.8e+21, "valence_top_at": "near k = (0.33, 0.29, 0.5)", "distance_to_the_next_valence_band_eV": 0.0}, "ground_state": {"method": "r²SCAN", "program": "dft", "energy_above_hull_meV_per_atom": 33, "magnetic_order": "none"}, "notes_on_the_results": {"notes": ["A check of the slopes at some points suggests that the interpolation makes the holes about 8% too heavy.", "The remaining notes are on the crystal's structure and ground state.", "The crystal lies 33 meV per atom above another structure of this formula, one from our own calculations in space group R3."]}, "run_times": {"this_property": ["r²SCAN single point with band energies, 2 runs (20 atoms, 48 k-points): 8 s (bands at 1 k-point) and 16 s (bands at 35 k-points) on 4 vCPUs (AMD EPYC).", "r²SCAN single point with band energies, 4 runs (20 atoms, 48 k-points): from 12 s (bands at 60 k-points) to 36 s (bands at 320 k-points) on 16 vCPUs (AMD EPYC), summing to 87 s.", "BoltzTraP2, band interpolation and Boltzmann transport (20 atoms, 9 bands, 211 irreducible k-points): 6 s on 4 vCPUs (AMD EPYC).", "Together these used 25 vCPU-minutes."]}}